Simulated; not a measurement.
{"formula": "Sc5HfGa3", "space_group": "P6_3/mcm", "property": "magnetic ground state among collinear orders", "method": {"name": "r²SCAN", "program": "dft", "known_error": "On metals with no moment on V to Ni or in an f shell in our tests, it told rightly whether a magnet has a net moment or is an antiferromagnet in 4 of 7, gave moments to 7 of 18 that have no magnetic order, and made weak magnets' moments several times too large. Its competing phases and elements may have used any of our builds. Put on one zero, their energies agreed within 0.13 meV per atom in nine of ten, but about one magnetic run in fifty ended in another state."}, "notes": ["The moments are spins alone, and a site's is that within a sphere whose radius is about 0.4 of its atom's shortest bond.", "A label such as Sc1 counts that element's sites, in the structure's order.", "The values with spin–orbit coupling rest on a further run, with no atom moved and the spins started along c. All the others leave it out.", "The polarisation is averaged over about 0.1 eV."], "caution": "Some of these results are doubtful; see the notes after them.", "values": {"magnetic_order": "ferromagnetic", "kind_of_order_is_decided_in_this_method": false, "net_moment_μB_per_formula_unit": 3.12, "magnetisation_T": 0.2, "site_moments_μB": {"Sc1": 0.38, "Sc2": 0.27, "Hf": 0.5, "Ga": -0.05}, "spin_polarisation_at_fermi_level_percent": 49, "with_spin_orbit": {"sizes_of_spin_moments_μB": {"Sc": {"from": 0.27, "to": 0.39}, "Hf": 0.5}, "net_spin_moment_μB_per_formula_unit": 3.14}, "without_it_on_the_same_k_points": {"sizes_of_spin_moments_μB": {"Sc": {"from": 0.27, "to": 0.39}, "Hf": 0.51}, "net_spin_moment_μB_per_formula_unit": 3.15}, "list_of_orders": [{"order": "parallel spins", "energy_meV_per_magnetic_atom": 0}, {"order": "spins opposed in all of the Hf–Hf pairs at 3.03 Å, none of the Sc1–Sc1 pairs at 4.79 Å and half of the Hf–Sc1 pairs at 4.79 Å (0.3 μB on only 2/5 of the Sc)", "energy_meV_per_magnetic_atom": 1.9}, {"order": "spins opposed in all of the Hf–Hf pairs at 3.03 Å, all of the Sc1–Sc1 pairs at 4.79 Å and half of the Hf–Sc1 pairs at 4.79 Å (0.3 μB on only 2/5 of the Sc)", "energy_meV_per_magnetic_atom": 6.7}]}, "structure": {"cell": {"a": 8.302, "c": 6.065}, "sites": [["Sc", "4d", "1/3", "2/3", 0], ["Sc", "6g", 0.3321, 0, 0.25], ["Hf", "2b", 0, 0, 0], ["Ga", "6g", 0.6676, 0, 0.25]], "relaxed_in": "r²SCAN", "starting_structure": "a calculated one from the Alexandria database"}, "ground_state": {"method": "r²SCAN", "program": "dft", "energy_above_hull_meV_per_atom": 37}, "notes_on_the_results": {"notes": ["By their coarse meshes of k-points, the list's energies can be several meV off.", "The magnetic order is undecided, since the lowest states are too close to rank with confidence. One of them has a net moment of 1.4 μB per formula unit, and the values are for another. DFT often gives a metal weak moments that the real one lacks, so this one's may not be real.", "This is the lowest state found from 54 collinear starts. The list's distances and energies, per Sc or Hf atom, are from rougher runs with fewer k-points, on the structure relaxed from parallel spins. With the two compared states relaxed and with the full k-points, the best other state lies 0.7 meV per Sc or Hf atom higher. The list leaves out further states, from +6.7 up."]}}